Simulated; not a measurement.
{"formula": "ZnO", "space_group": "P6_3mc", "property": "relaxed structure and ground state", "method": {"name": "r²SCAN", "program": "dft", "in_general": "The crystal is relaxed with density functional theory in a plane-wave PAW code, using r²SCAN, a meta-GGA functional, with spin. DFT starts from a learned potential's guess (PET-MAD or PET-OMat) where that lies near the starting structure, and from the starting structure too where the guess goes far. A few collinear magnetic orders are tried wherever a moment survives, and the relaxation keeps the starting symmetry unless such an order lowers it. All this is at 0 K, for perfectly ordered crystals, without zero-point energy, spin–orbit coupling, a Hubbard U or long-range dispersion forces."}, "structure": {"cell": {"a": 3.236, "c": 5.21}, "sites": [["Zn", "2b", "1/3", "2/3", 0], ["O", "2b", "1/3", "2/3", 0.3798]], "relaxed_in": "r²SCAN", "starting_structure": "a measured one from the Crystallography Open Database", "before_relaxation": {"space_group": "P6_3mc", "cell": {"a": 3.249, "c": 5.206}, "sites": [["Zn", "2b", "1/3", "2/3", 0], ["O", "2b", "1/3", "2/3", 0.379]]}}, "values": {"volume_Å3_per_atom": 11.81, "density_g_per_cm3": 5.72, "formation_energy_eV_per_atom": -1.636, "cohesive_energy_eV_per_atom": 3.79, "band_gap_eV": 1.24, "least_direct_gap_eV": 1.24, "magnetic_order": "none"}, "measured": ["Measured at 298 K: a = 3.249 Å and c = 5.206 Å (Schreyer et al., Journal of Applied Crystallography, 2014; COD 2300450). The relaxed volume is 0.7% smaller. In the measured cell, the relaxed fractional coordinates put every atom within 0.01 Å of its measured place."], "notes_on_the_results": {"notes": ["Relaxed ZnO: space group P6_3mc, 4 atoms in the primitive cell, 11.81 Å³ per atom, 5.72 g/cm³", "Neighbours: Zn has 4 O (3 at 1.97 and 1 at 1.98 Å) [ZnO₄ tetrahedron]. O has 4 Zn (3 at 1.97 and 1 at 1.98 Å). The shortest Zn–Zn distance is 3.21 Å.", "Formation energy: −1.636 eV per atom, from hcp Zn (space group P6_3/mmc) and O₂ molecules.", "Magnetism: no moments survive from a start with parallel spins.", "Band gap (r²SCAN): 1.24 eV, direct, at Γ."]}, "run_times": {"this_calculation": ["r²SCAN single point, 2 runs (4 atoms): 3 s (1,008 k-points) and 11 s (245 k-points, spin-polarised) on 4 vCPUs (Intel Xeon).", "r²SCAN relaxation (4 atoms, 245 k-points, 4 steps): 8 s on 4 vCPUs (Intel Xeon).", "r²SCAN single point with band energies, 2 runs (4 atoms, 245 k-points): 2 s (bands at 3 k-points) and 6 s (bands at 125 k-points) on 4 vCPUs (Intel Xeon).", "Together these used 2.0 vCPU-minutes."]}}